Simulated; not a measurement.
{"formula": "BaAg2TeSe4", "space_group": "I222", "property": "optical response and colour of a metal", "method": {"name": "r²SCAN+rVV10", "program": "dft", "known_error": "In our tests on 21 metals, its reflectance near 633 nm missed the measured one by 4 percentage points in the median, but by 19 to 28 in copper, TiN and AuAl₂, and in an earlier test by 38 in VN."}, "notes": ["The spectrum is that of independent particles, without local fields or spin–orbit coupling. The free electrons' damping isn't calculated, but taken as 0.1 eV. The transitions between bands are smeared by 0.1 eV, and their lifetimes, which would smooth peaks and dips, are left out.", "A reflectance is a flat surface's at normal incidence, and the colour is that of its mirror reflection in daylight. They and ε are means over polarisations. The film is free-standing and has that mean ε, and the sunlight is AM1.5G. The sphere is far smaller than the wavelength, and a value for a range is a mean over photon energy. The dip is the lowest clear local minimum from 390 to 750 nm, and its place is only rough.", "r²SCAN+rVV10 puts the filled d bands of Ag too high, so any transitions from them begin too low, in a true metal by some tenths of an eV.", "The remaining notes are on the crystal's structure and ground state.", "r²SCAN+rVV10 puts Cu's and Ag's filled d levels too high, so such a compound's gap is typically 0.6 to 1.1 eV too narrow, and can close."], "caution": "Some of these results are doubtful; see the notes after them.", "structure": {"cell": {"a": 7.12, "b": 7.593, "c": 8.395}, "sites": [["Ag", "4i", 0, 0, 0.321], ["Ba", "2b", 0.5, 0, 0], ["Te", "2d", 0, 0.5, 0], ["Se", "8k", 0.2152, 0.293, 0.1879]], "relaxed_in": "r²SCAN+rVV10", "starting_structure": "a calculated one from the Alexandria database"}, "values": {"unscreened_plasma_energy_of_free_electrons_eV": null, "polarisation_of_plasmon_and_onset": "none, as they are those of the mean ε", "lowest_plasmon_eV": null, "interband_onset_eV": null, "reflectance_percent": {"450 nm": 31, "550 nm": 32, "633 nm": 38, "650 nm": 39}, "permittivity_at_633_nm": {"ε1": 4.9, "ε2": 11}, "dip_in_reflectance": {"wavelength_nm": 500, "reflectance_percent": 31}, "interband_ε2": {"0.5 eV": 3.1, "0.75 eV": 4.3, "1 eV": 4.7, "1.25 eV": 9.4, "1.5 eV": 13, "2 eV": 10, "3 eV": 10, "5 eV": 6.7}, "colour_CIELAB": {"L*": 64, "a*": 5, "b*": 1, "C*": 5}, "sunlight_absorbed_by_an_opaque_piece_percent": 62, "daylight_through_a_10_nm_film_percent": 46, "width_of_hyperbolic_range_eV": 0.0, "absorption_of_a_small_sphere_in_water_um2_per_um3": {"400 to 700 nm": 13, "700 to 1350 nm": 3.6}, "mean_interband_ε2_from_800_to_2500_nm": 6.9}, "ground_state": {"method": "r²SCAN+rVV10", "program": "dft", "energy_above_hull_meV_per_atom": 126, "magnetic_order": "none"}, "notes_on_the_results": {"notes": ["In this method it is a semimetal, whose few free carriers depend on how the Fermi level is smeared. Their plasma energy comes out about 0.3 eV (0.2 along a, 0.4 along b and 0.1 along c), which is too rough to count as a value, and the plasmon gets none either.", "Up to 8 eV, the mean ε₂ of the transitions between bands has local peaks of 15 at 1.7 eV, 12 at 3.2 eV and 7.7 at 5.4 eV. It is already over 1 at 0.3 eV, the lowest energy that is looked at, so no onset is given.", "At 633 nm, depending on the polarisation, it reflects 37% along a, 37% along b and 39% along c, a contrast of 3 points by the unrounded values.", "Between 0.5 and 5 eV, a small sphere of it in water absorbs with its most prominent peak at 3.76 eV, where its cross-section for each volume is 46 μm² per μm³ and ε is −0.20 + 5.1i for the polarisation that absorbs most. The sphere's plasmon needs ε₁ near −3.5 and a small ε₂.", "From 3.44 eV to 3.84 eV, ε₁ is negative for one polarisation and positive for another, and that is the widest of several such stretches. But to count as hyperbolic it has to be larger in size than ε₂ in both, and no such range is 0.05 eV wide. Within that stretch it comes nearest at 3.60 eV, where ε is −1.4 + 8.8i along a, −1.4 + 7.6i along b and 3.2 + 6.6i along c."]}, "run_times": {"this_property": ["r²SCAN+rVV10 single point with independent-particle optics (8 atoms, 192 k-points, 48-point k-mesh for the optics, 131 bands, k·p interpolation between the k-points): 89 s on 4 vCPUs (AMD EPYC)."]}}